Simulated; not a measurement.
{"formula": "AgCu2TaSe4", "space_group": "P-42m", "property": "large polarons", "method": {"name": "r²SCAN+rVV10, by Fröhlich's model and Feynman's solution of it, from the band masses, the Born charges and the vibrations at Γ, with the response to a field in r²SCAN", "program": "dft", "known_error": "In our tests on six simple semiconductors and halides, the electrons' coupling lay within 20% of the value that follows from measurements in five (listed by Devreese, arXiv:cond-mat/0004497) and was half of it in CuCl (whose measured phonon we took from memory), and holes, edges of d or f bands and compounds of Pb, Bi or Po weren't tested."}, "notes": ["Spin–orbit coupling is left out. Where an edge is made of the levels of Ta or Se, other than s levels, it can change that carrier's mass severalfold, and the other values change with the mass.", "Masses are in electron masses, at the polar phonons' energy from each band edge, and α is the Fröhlich coupling. The model leaves out short-range forces, which can trap a carrier whatever its α.", "The remaining notes are on the crystal's structure and ground state.", "r²SCAN+rVV10 puts Cu's and Ag's filled d levels too high, so such a compound's gap is typically 0.6 to 1.1 eV too narrow, and can close."], "values": {"electron_frohlich_coupling": 0.192, "electron_polaron_binding_meV": 4.8, "electron_polaron_mass_m_e": 1.1, "hole_frohlich_coupling": 0.163, "hole_polaron_binding_meV": 4.1, "hole_polaron_mass_m_e": 0.76, "mean_longitudinal_polar_phonon_meV": 25}, "structure": {"cell": {"a": 5.651, "c": 6.056}, "sites": [["Ag", "1a", 0, 0, 0], ["Cu", "2f", 0.5, 0, 0.5], ["Ta", "1c", 0, 0, 0.5], ["Se", "4n", 0.2555, 0.2555, 0.2748]], "relaxed_in": "r²SCAN+rVV10", "starting_structure": "a calculated one, made by putting other elements into a structure from the Materials Project or the Crystallography Open Database and relaxing it with the learned potential PET-OMat"}, "ground_state": {"method": "r²SCAN+rVV10", "program": "dft", "energy_above_hull_meV_per_atom": 0, "magnetic_order": "none"}, "notes_on_the_results": {"notes": ["ε∞ is 6.22 and ε₀ is 6.53, and 1/ε∞ − 1/ε₀, as a mean over directions, is 0.00779. The longitudinal polar modes that screen most lie between 13 and 34 meV.", "Electrons, at Z: the conductivity mass is 1.0, and α uses ⟨√m⟩² = 1.0. Summed over the polar modes, α is 0.19, and with a mean phonon of 25 meV the length √(ħ/2mω) is 12.1 Å. The polaron is bound by 4.8 meV, and its mass is 1.1. Another valley at X, 0.12 eV further from the gap, is left out.", "Holes, at A: the conductivity mass is 0.74, and α uses ⟨√m⟩² = 0.75, over 2 bands. Summed over the polar modes, α is 0.16, and with a mean phonon of 25 meV the length √(ħ/2mω) is 14.2 Å. The polaron is bound by 4.1 meV, and its mass is 0.76. With the band's anisotropy, the coupling is taken to add to the polaron's mass as α = 0.18 would in a round band. By direction and band, the masses run from about 0.46 to 2.3 or more, so one mass stands for them only roughly."]}, "run_times": {"this_property": ["r²SCAN+rVV10 finite-difference Γ-point phonons with their ground state (8 atoms, 5×5×5 k-mesh): 38 s on 16 vCPUs (AMD EPYC).", "r²SCAN DFPT permittivity and Born charges with their ground state (8 atoms, 5×5×5 k-mesh, further k-points of its own for the field's response): 80 s on 4 vCPUs (Intel Xeon Platinum 8259CL).", "r²SCAN+rVV10 single point with band energies, 7 runs (8 atoms, 48 k-points): from 7 s (bands at 7 k-points) to 21 s (bands at 49 k-points) on 4 vCPUs (AMD EPYC), summing to 87 s.", "Together these used 21 vCPU-minutes."]}}